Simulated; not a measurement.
{"formula": "Sc2PdCu", "space_group": "P4/mmm", "property": "surface energy and work function", "of": {"face": "(1 0 0)", "termination": "half a plane of Sc, with PdCu at 1.63 Å beneath it as cut"}, "method": {"name": "r²SCAN on a slab", "program": "dft", "known_error": "In our r²SCAN tests, work functions were 0.2 eV too low on average and up to 0.7 (37 faces of 16 crystals), and five elements' mean surface energies within 21% of measurement; compounds' are untested."}, "notes": ["The surface stress is rough: in our test on one face of a metal, it went from 0.8 to 1.9 N/m with the mesh and the thickness.", "The cut leaves half of one plane on each side, and a face that ends in a whole plane can have very different values.", "The slab is bare and stoichiometric. A learned potential (PET-OMat) chose its cut and starting positions, from which r²SCAN relaxed it. A reconstruction may have been missed, and no other thickness was tried."], "values": {"surface_energy_J_per_m2": 1.8, "work_function_eV": 3.2, "tensile_surface_stress_averaged_over_directions_N_per_m": 0.3, "outer_atoms_move_out_from_slab_middle_A": {"Sc": -0.2}}, "structure": {"cell": {"a": 3.265, "c": 6.534}, "sites": [["Sc", "2g", 0, 0, 0.2548], ["Pd", "1c", 0.5, 0.5, 0], ["Cu", "1d", 0.5, 0.5, 0.5]], "relaxed_in": "r²SCAN", "starting_structure": "a calculated one from the Alexandria database", "slab": {"atoms": 40, "thickness_A": 16.3, "surface_cell": {"a": 3.26, "b": 13.07, "gamma": 90.0}}}, "ground_state": {"method": "r²SCAN", "program": "dft", "energy_above_hull_meV_per_atom": 2, "magnetic_order": "none"}, "notes_on_the_results": {"notes": ["The cut breaks 18.8 Sc–Cu (2.81 Å), 18.8 Sc–Pd (2.85 Å), 14.1 Sc–Sc (3.26 to 3.33 Å), 4.7 Cu–Cu (3.26 Å) and 4.7 Pd–Pd (3.26 Å) bonds per nm², for the two new faces together.", "Another cut of this face gives 1.68 J/m², as the mean of its two sides."]}, "run_times": {"this_property": ["The learned potential PET-OMat, first guess at the structure, which DFT may not use (4 atoms): 9 s on 4 vCPUs (AMD EPYC).", "The learned potential PET-OMat, screening and relaxations of candidate slabs, 4 runs (at most 112 atoms): from 22 s (1 face) to 2.0 min (14 faces) on 16 vCPUs (AMD EPYC), summing to 3.4 min.", "r²SCAN relaxation in a fixed cell, 4 runs (cell with vacuum, 4 steps): from 25 s (16 atoms, 72 k-points) to 78 s (40 atoms, 36 k-points) on 16 vCPUs (Intel Xeon), summing to 3.3 min.", "r²SCAN relaxation in a fixed cell, 2 runs (8 atoms, 144 k-points, cell with vacuum): 50 s (4 steps) and 57 s (5 steps) on 4 vCPUs (Intel Xeon).", "r²SCAN single point, 5 runs: from 11 s (8 atoms, 1,530 k-points) to 1.9 min (28 atoms, 102 k-points, cell with vacuum) on 16 vCPUs, summing to 5.2 min.", "r²SCAN single point, 6 runs: from 25 s (4 atoms, 2,890 k-points) to 59 s (8 atoms, 1,700 k-points) on 4 vCPUs (Intel Xeon), summing to 4.5 min.", "Together these used 3.6 vCPU-hours.", "These runs were for 6 cuts of its faces together."]}}